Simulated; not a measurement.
{"formula": "RhSi", "space_group": "P2_1/c", "property": "relaxed structure and ground state", "method": {"name": "HSEsol", "program": "dft", "in_general": "The crystal is relaxed with density functional theory in a plane-wave PAW code, using HSEsol, a hybrid of PBEsol with a quarter of exact exchange at short range, with spin. DFT starts from a learned potential's guess (PET-MAD or PET-OMat) where that lies near the starting structure, and from the starting structure too where the guess goes far. A few collinear magnetic orders are tried wherever a moment survives, and the relaxation keeps the starting symmetry unless such an order lowers it. All this is at 0 K, for perfectly ordered crystals, without zero-point energy, spin–orbit coupling, a Hubbard U or long-range dispersion forces. Here r²SCAN relaxes each crystal first and searches its magnetic orders. HSEsol then relaxes it again on a coarser k-mesh, and its energy is corrected to the usual mesh by the change that r²SCAN shows between the two. In HSE06, where we tested it, that leaves an error of about 2 meV per atom in an insulator, and up to 20 in a metal. Where both functionals give a crystal no moments and a gap of over 0.15 eV, and r²SCAN shows that the coarser mesh displaces its structure, that is corrected in the same way.", "caveats": ["HSEsol keeps HSE06's screening length, which HSE06's authors chose partly by its agreement with 13 solids' measured band gaps."]}, "notes": ["HSEsol began from r²SCAN's result, and ran on a coarser k-mesh. Its energy is corrected to the usual mesh by the change that r²SCAN shows between the two, which in a metal leaves it uncertain by 5 to 20 meV per atom."], "structure": {"cell": {"a": 4.546, "b": 4.526, "c": 5.486, "beta": 115.92}, "sites": [["Rh", "4e", 0.2003, 0.1447, 0.3849], ["Si", "4e", 0.2915, 0.6472, 0.5645]], "relaxed_in": "HSEsol", "starting_structure": "a measured one from the Crystallography Open Database", "before_relaxation": {"space_group": "P2_1/c", "cell": {"a": 4.588, "b": 4.568, "c": 5.535, "beta": 115.92}, "sites": [["Rh", "4e", 0.1994, 0.1499, 0.3994], ["Si", "4e", 0.303, 0.638, 0.606]]}}, "values": {"volume_Å3_per_atom": 12.69, "density_g_per_cm3": 8.57, "formation_energy_eV_per_atom": -1.078, "band_gap_eV": 0.0, "magnetic_order": "none"}, "measured": ["Measured at an unlisted temperature: a = 4.588 Å, b = 4.568 Å, c = 5.535 Å and β = 115.92° (Schellenberg et al., Journal of the Less-Common Metals 109, 261, 1985; COD 1540903). The relaxed volume is 2.7% smaller. In the measured cell, the relaxed fractional coordinates put every atom within 0.22 Å of its measured place."], "notes_on_the_results": {"notes": ["Relaxed RhSi: space group P2_1/c, 8 atoms in the primitive cell, 12.69 Å³ per atom, 8.57 g/cm³", "Neighbours: Rh has 7 Si (6 at 2.38 to 2.55 and 1 at 2.89 Å) and 6 Rh at 2.78 to 2.94 Å. Si has 7 Rh (6 at 2.38 to 2.55 and 1 at 2.89 Å) and 4 Si (1 at 2.65, 1 at 2.77 and 2 at 2.90 Å).", "DFT ends in this structure both from the starting structure and from a learned potential's guess. Those two relaxations were in r²SCAN, from whose result HSEsol went on.", "Formation energy: −1.078 eV per atom, from fcc Rh (space group Fm-3m) and Si (space group Fd-3m).", "Magnetism: no moments. No lower state with moments came from a search in r²SCAN, or from a start with high spins in HSEsol.", "r²SCAN had relaxed the crystal to 13.19 Å³ per atom.", "Band gap (HSEsol): none, or under 0.05 eV. The band edges aren't followed once the gap has closed, so how far the bands overlap or have crossed is unknown."]}, "run_times": {"this_calculation": ["r²SCAN single point, 6 runs (8 atoms): from 6 s (126 k-points) to 17 s (336 k-points, spin-polarised, light settings) on 4 vCPUs (AMD EPYC), summing to 63 s.", "r²SCAN single point, 2 runs (8 atoms, 864 k-points): 8 to 13 s each on 16 vCPUs.", "r²SCAN relaxation (8 atoms, 350 k-points, 6 steps): 9 s on 16 vCPUs (AMD EPYC).", "r²SCAN relaxation (8 atoms, 150 k-points, 6 steps): 14 s on 4 vCPUs (AMD EPYC).", "HSEsol single point, 3 runs (8 atoms, 126 k-points): from 1.9 min to 3.9 min (spin-polarised) on 16 vCPUs, summing to 8.1 min.", "HSEsol relaxation (8 atoms, 126 k-points, 6 steps): 5.5 min on 16 vCPUs (Intel Xeon).", "Together these used 3.9 vCPU-hours."]}}